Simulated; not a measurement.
{"formula": "Y2Zn2Al3", "space_group": "Cmcm", "property": "orbital make-up of the electronic states", "method": {"name": "r²SCAN, with Löwdin's projections of the states", "program": "our DFT code", "known_error": "In our tests on 61 crystals, our DFT code and VASP agreed within 0.05 eV on a centre and 1 point on a share nine times in ten, but another choice of orbitals often changes a share by 10 to 60% of itself, and typically moves a centre by 0.1 eV, or by 0.3 for an early metal's d and 0.7 for a metal's p."}, "notes": ["Our DFT code projects the states on free atoms' orbitals, made orthogonal by Löwdin's method, and our own script averages over energy, so counts and shares are approximate.", "A shell's centre is the mean energy of the middle 80% of its filled states, over all its element's atoms, and its marks are the means around their 10% and 90% points. Its count includes its share of the bonds, so a formally empty shell has one too.", "In our tests against measurement (in arXiv:1505.05245 and arXiv:2007.11150), r²SCAN put the d states of Zn and Cd 1.6 to 3.2 eV too high.", "Energies are from the Fermi level, and states are counted down to −17 eV. A shell may have gaps between its marks, so its centre is a mean and needn't be a level. Weight in a distant band can pull a mark far out, and the centre too.", "Densities of states are of both spins, and are converged to about 5%, except beside narrow peaks and in dips. Those at the Fermi level are averaged over about 0.1 eV, so beside a steep edge they take in its tail.", "The rest of the states lies in shells that aren't named, such as most elements' outer s, or in no orbital, as between the atoms. Most metals' empty p shells aren't projected on, so their neighbours' counts and shares take in part of that weight.", "The d shell of Y is wide enough to take in part of the neighbours' states, so its weight in the filled states and at the Fermi level can be too high."], "values": {"filled_shells": {"Y 4d": {"electrons_per_atom": 2.3, "centre_eV": -1.87, "lower_mark_eV": -5.7, "upper_mark_eV": -0.3}, "Zn 3d": {"electrons_per_atom": 9.9, "centre_eV": -7.58, "lower_mark_eV": -7.9, "upper_mark_eV": -7.3}, "Al 3p": {"electrons_per_atom": 2.7, "centre_eV": -2.38, "lower_mark_eV": -6.2, "upper_mark_eV": -0.6}}, "states_at_the_fermi_level_per_eV_per_atom": 0.32, "mean_states_per_eV_per_atom_in_ranges_from_the_fermi_level": {"−1.5 to 0 eV": 0.6, "−0.3 to 0 eV": 0.34, "0 to 0.3 eV": 0.28, "0 to 1.5 eV": 0.34}, "shares_at_the_fermi_level_percent": {"Y 4d": 59, "Al 3p": 29, "Zn 3d": 1, "the rest": 11}, "states_at_the_fermi_level_per_eV_per_atom_of_its_element": {"Y 4d": 0.67, "Zn 3d": 0.008, "Al 3p": 0.22}}, "structure": {"cell": {"a": 4.34, "b": 18.795, "c": 6.948}, "sites": [["Y", "4c", 0, 0.0478, 0.25], ["Y", "4c", 0, 0.8409, 0.25], ["Zn", "8f", 0, 0.3136, 0.5637], ["Al", "4c", 0, 0.2222, 0.25], ["Al", "8f", 0, 0.4383, 0.0689]], "relaxed_in": "r²SCAN", "starting_structure": "a calculated one from the Alexandria database"}, "ground_state": {"method": "r²SCAN", "program": "our DFT code", "energy_above_hull_meV_per_atom": 51, "magnetic_order": "none"}, "notes_on_the_results": {"notes": ["Within 1.5 eV of the Fermi level the density of states, per eV and atom and averaged over about 0.1 eV, is highest (0.87) at −0.75 eV. It stays above half of that from −1.68 to −0.33 eV, which reaches beyond those 1.5 eV. Within 1.5 eV of the Fermi level it is lowest (0.24) at +0.30 eV."]}, "run_times": {"this_property": ["Our DFT code, r²SCAN single point with density of states (14 atoms, 405 k-points, 2,560-point k-mesh for the density of states): 51 s on 16 vCPUs (AMD EPYC)."]}}